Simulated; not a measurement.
{"formula": "HfZr3CN3", "space_group": "Pm-3m", "property": "plasma frequency and Fermi velocity", "method": {"name": "r²SCAN", "program": "The DFT code and BoltzTraP2 26.3.1", "known_error": "In our tests on 28 metals, its plasma frequencies missed the measured ones by 13% in the median and were mostly too high, most of all in the magnets Fe and FeSn, at 1.7 and 2.6 times the measured."}, "notes": ["BoltzTraP2 interpolated the bands from 91 irreducible k-points. The sums over the Fermi surface are at 300 K, without spin–orbit coupling. The plasma frequency is Drude's, unscreened. All electrons are taken to have one mean free path λ, which isn't calculated. Correlations that make electrons heavier are left out."], "values": {"plasma_frequency_eV": 7.21, "rms_fermi_velocity_1e5_m_per_s": 9.27, "resistivity_times_mean_free_path_1e-16_ohm_m2": 9.0}, "structure": {"cell": {"a": 4.602}, "sites": [["Hf", "1a", 0, 0, 0], ["Zr", "3c", 0, 0.5, 0.5], ["C", "1b", 0.5, 0.5, 0.5], ["N", "3d", 0.5, 0, 0]], "relaxed_in": "r²SCAN", "starting_structure": "a calculated one, made by putting other elements into a structure from the Materials Project or the Crystallography Open Database and relaxing it with the learned potential PET-OMat"}, "ground_state": {"method": "r²SCAN", "program": "dft", "energy_above_hull_meV_per_atom": 30, "magnetic_order": "none"}, "notes_on_the_results": {"notes": ["On their own k-mesh, these sums have 0.28 states per eV and atom at the Fermi level."]}, "run_times": {"this_property": ["r²SCAN single point with band energies, 2 runs (8 atoms, 500 k-points): 8 s (bands at 40 k-points) and 10 s (bands at 91 k-points) on 4 vCPUs (AMD EPYC).", "r²SCAN single point with band energies (8 atoms, 500 k-points, bands at 320 k-points): 7 s on 16 vCPUs (AMD EPYC).", "BoltzTraP2, band interpolation and Boltzmann transport, 2 runs (8 atoms, 6 bands): 10 s (40 irreducible k-points) and 10 s (91 irreducible k-points) on 4 vCPUs (AMD EPYC).", "Together these used 4.4 vCPU-minutes."]}}